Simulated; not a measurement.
{"formula": "CaCrP2O7", "space_group": "P-1", "property": "phonon spectrum", "method": {"name": "harmonic phonons by finite displacements in r²SCAN+U", "program": "The DFT code for the forces and phonopy 4.13 for the interpolation, with our own scripts for the force constants and sums", "known_error": "In our tests of r²SCAN on magnetic insulators, mostly with a U, the highest optical frequency at Γ, without any longitudinal shift, was typically 1% from the measured one and at worst 35% (17 crystals), and the entropy, which lacks the spins' part, up to 22% too low (4)."}, "notes": ["The force constants are from frozen waves at 8 distinct wavevectors, on a superlattice that is at least 12 Å across.", "The LO–TO splitting is from Born charges and ε∞ found by perturbation theory with PBEsol+U, on the crystal as relaxed in PBEsol+U, with a U of 2.8 eV on Cr, so the longitudinal modes and the highest frequency are less sure than the rest.", "The optical frequencies at Γ are without the shift of the longitudinal modes.", "The sums over the modes are given whether or not the crystal survives to each temperature, and leave out anharmonicity, thermal expansion and the spins' part.", "An instability between the calculated wavevectors could be missed, as could a weak one to a uniform strain.", "The Debye temperature is that of a Debye spectrum with the same mean frequency, and can lie far from the usual one, which rests on the sound waves.", "The dispersion's lines are in the reciprocal axes of the conventional cell, and run from Γ up to the wave that doubles the primitive cell. A point with * is interpolated, which is least sure for the lowest branches, and can make a real mode imaginary. At ζ = 0 the longitudinal modes have their shift for that direction.", "Wavevectors q are in the reciprocal axes of the conventional cell.", "The remaining notes are on the crystal's structure and ground state.", "In our tests on oxides, the gap in r²SCAN with a U missed measured ones by 0.5 eV on average, and was about as often too wide as too narrow.", "r²SCAN+U can choose the wrong magnetic order, or give one to a crystal that really has none."], "caution": "The crystal's structure or ground state is in some doubt; see the notes after the results.", "values": {"has_imaginary_modes": false, "highest_frequency_cm-1": 1220, "optical_frequencies_at_gamma_cm-1": [87, 91, 107, 128, 130, 132, 137, 149, 162, 162, 169, 173, 182, 192, 192, 203, 207, 212, 229, 249, 260, 291, 296, 313, 316, 346, 350, 358, 372, 379, 390, 393, 393, 420, 423, 487, 490, 514, 522, 543, 548, 558, 560, 570, 592, 604, 607, 729, 753, 934, 951, 1020, 1021, 1031, 1048, 1054, 1057, 1080, 1088, 1125, 1142, 1161, 1173], "highest_longitudinal_frequency_at_gamma_cm-1": 1218, "frequencies_at_zone_boundary_cm-1": {"q = (0, 1/2, 1/2)": [46, 103, 103, 110, 113, 134, 138, 144, 149, 151, 166, 172, 174, 177, 185, 193, 194, 202, 220, 231, 235, 238, 253, 256, 261, 266, 287, 293, 325, 338, 360, 366, 383, 390, 395, 396, 418, 432, 492, 493, 521, 530, 542, 544, 568, 575, 588, 588, 602, 603, 740, 752, 939, 946, 1022, 1027, 1028, 1052, 1056, 1057, 1103, 1108, 1124, 1143, 1177, 1218], "q = (0, 0, 1/2)": [60, 62, 74, 79, 108, 116, 126, 133, 146, 146, 154, 155, 173, 186, 187, 193, 194, 196, 199, 204, 214, 217, 239, 260, 279, 285, 301, 311, 345, 355, 364, 374, 385, 386, 397, 406, 421, 431, 488, 490, 514, 537, 537, 544, 562, 572, 578, 592, 608, 613, 735, 754, 938, 992, 1019, 1027, 1047, 1050, 1055, 1057, 1083, 1091, 1129, 1160, 1164, 1179], "q = (1/2, 1/2, 1/2)": [64, 88, 95, 114, 116, 120, 139, 142, 146, 159, 169, 174, 179, 184, 192, 205, 213, 219, 226, 231, 235, 238, 260, 267, 272, 275, 292, 294, 328, 332, 336, 352, 378, 382, 387, 394, 428, 430, 486, 494, 513, 525, 544, 548, 564, 570, 586, 587, 610, 612, 732, 759, 937, 943, 1023, 1025, 1039, 1040, 1050, 1055, 1105, 1122, 1130, 1156, 1167, 1214], "q = (1/2, 0, 0)": [73, 78, 80, 84, 111, 112, 123, 131, 134, 147, 155, 155, 166, 169, 175, 185, 186, 204, 220, 222, 244, 248, 263, 270, 276, 293, 314, 316, 338, 346, 356, 361, 369, 379, 390, 395, 414, 426, 487, 488, 519, 526, 534, 559, 560, 567, 590, 593, 611, 612, 735, 752, 940, 942, 1021, 1023, 1036, 1042, 1065, 1080, 1085, 1124, 1129, 1154, 1163, 1204], "q = (1/2, 0, 1/2)": [75, 82, 93, 104, 110, 117, 119, 131, 141, 144, 151, 156, 158, 177, 181, 189, 189, 203, 217, 223, 234, 248, 260, 270, 280, 292, 307, 310, 337, 344, 353, 356, 374, 379, 387, 402, 421, 426, 485, 488, 517, 529, 538, 542, 561, 574, 584, 590, 608, 621, 736, 753, 951, 956, 1021, 1025, 1030, 1038, 1080, 1083, 1088, 1091, 1131, 1156, 1174, 1183], "q = (1/2, 1/2, 0)": [76, 87, 95, 113, 118, 123, 129, 139, 145, 162, 164, 172, 182, 182, 194, 203, 214, 220, 232, 235, 245, 246, 248, 254, 262, 284, 287, 288, 336, 339, 348, 365, 372, 386, 387, 394, 417, 418, 488, 493, 515, 522, 535, 553, 564, 576, 581, 584, 609, 619, 740, 753, 942, 944, 1020, 1024, 1032, 1036, 1051, 1056, 1099, 1121, 1150, 1156, 1178, 1202], "q = (0, 1/2, 0)": [77, 83, 90, 96, 103, 113, 120, 146, 150, 156, 158, 165, 172, 176, 187, 189, 194, 208, 216, 222, 237, 242, 266, 269, 275, 278, 289, 292, 332, 351, 357, 368, 381, 382, 398, 399, 410, 420, 492, 498, 519, 527, 540, 544, 564, 566, 581, 584, 600, 621, 741, 752, 942, 946, 1019, 1025, 1027, 1042, 1059, 1062, 1092, 1119, 1130, 1140, 1196, 1206]}, "dispersion_cm-1": {"(ζ, 0, 0)": {"ζ = 0": [0, 0, 0, 87, 91, 107, 130, 132, 133, 144, 149, 162, 163, 172, 173, 184, 192, 196, 203, 211, 212, 229, 259, 260, 296, 299, 313, 316, 346, 351, 361, 372, 379, 391, 393, 410, 423, 424, 487, 491, 515, 533, 548, 554, 558, 560, 582, 592, 604, 607, 730, 753, 934, 954, 1020, 1024, 1031, 1048, 1057, 1080, 1088, 1108, 1125, 1151, 1173, 1199], "ζ = 1/4*": [39, 48, 83, 92, 98, 108, 121, 130, 142, 146, 152, 157, 167, 172, 176, 180, 189, 197, 203, 212, 230, 244, 255, 259, 290, 299, 313, 316, 342, 354, 360, 366, 380, 385, 392, 395, 418, 426, 485, 491, 516, 528, 539, 559, 560, 563, 586, 594, 608, 609, 732, 753, 936, 950, 1020, 1024, 1033, 1047, 1060, 1080, 1087, 1117, 1127, 1151, 1169, 1201], "ζ = 1/2": [73, 78, 80, 84, 111, 112, 123, 131, 134, 147, 155, 155, 166, 169, 175, 185, 186, 204, 220, 222, 244, 248, 263, 270, 276, 293, 314, 316, 338, 346, 356, 361, 369, 379, 390, 395, 414, 426, 487, 488, 519, 526, 534, 559, 560, 567, 590, 593, 611, 612, 735, 752, 940, 942, 1021, 1023, 1036, 1042, 1065, 1080, 1085, 1124, 1129, 1154, 1163, 1204]}, "(0, ζ, 0)": {"ζ = 0": [0, 0, 0, 87, 91, 107, 128, 130, 132, 139, 149, 162, 165, 173, 173, 182, 192, 192, 203, 212, 216, 229, 249, 260, 296, 296, 313, 337, 346, 354, 365, 372, 379, 392, 393, 405, 423, 423, 487, 499, 515, 523, 543, 548, 558, 562, 570, 592, 607, 612, 737, 753, 934, 957, 1020, 1021, 1032, 1048, 1054, 1057, 1088, 1125, 1130, 1142, 1173, 1207], "ζ = 1/4*": [40, 51, 93, 100, 106, 114, 119, 126, 144, 144, 152, 157, 169, 175, 183, 190, 193, 197, 205, 209, 226, 240, 249, 260, 285, 294, 304, 324, 340, 353, 359, 371, 380, 387, 395, 401, 416, 422, 489, 499, 516, 525, 541, 546, 562, 564, 574, 589, 603, 617, 739, 752, 937, 953, 1019, 1023, 1030, 1044, 1057, 1060, 1090, 1122, 1129, 1142, 1185, 1207], "ζ = 1/2": [77, 83, 90, 96, 103, 113, 120, 146, 150, 156, 158, 165, 172, 176, 187, 189, 194, 208, 216, 222, 237, 242, 266, 269, 275, 278, 289, 292, 332, 351, 357, 368, 381, 382, 398, 399, 410, 420, 492, 498, 519, 527, 540, 544, 564, 566, 581, 584, 600, 621, 741, 752, 942, 946, 1019, 1025, 1027, 1042, 1059, 1062, 1092, 1119, 1130, 1140, 1196, 1206]}, "(0, 0, ζ)": {"ζ = 0": [0, 0, 0, 87, 91, 107, 130, 132, 132, 142, 149, 162, 163, 173, 178, 186, 192, 194, 207, 212, 213, 229, 260, 271, 295, 296, 313, 318, 346, 352, 358, 372, 379, 390, 393, 394, 420, 423, 487, 491, 515, 542, 545, 548, 558, 569, 583, 592, 607, 616, 729, 753, 934, 993, 1020, 1024, 1048, 1050, 1057, 1060, 1084, 1088, 1125, 1159, 1169, 1173], "ζ = 1/4*": [33, 42, 64, 82, 100, 113, 124, 132, 135, 146, 154, 162, 165, 173, 180, 189, 196, 198, 205, 207, 210, 225, 250, 267, 285, 296, 307, 311, 345, 355, 359, 374, 382, 389, 394, 402, 420, 427, 488, 490, 514, 538, 542, 547, 560, 571, 581, 592, 607, 615, 732, 754, 936, 993, 1019, 1025, 1047, 1049, 1056, 1059, 1084, 1090, 1127, 1159, 1167, 1177], "ζ = 1/2": [60, 62, 74, 79, 108, 116, 126, 133, 146, 146, 154, 155, 173, 186, 187, 193, 194, 196, 199, 204, 214, 217, 239, 260, 279, 285, 301, 311, 345, 355, 364, 374, 385, 386, 397, 406, 421, 431, 488, 490, 514, 537, 537, 544, 562, 572, 578, 592, 608, 613, 735, 754, 938, 992, 1019, 1027, 1047, 1050, 1055, 1057, 1083, 1091, 1129, 1160, 1164, 1179]}}, "density_of_states": {"bin_width_cm-1": 100, "percent_of_modes": [5, 21, 15, 14, 7, 12, 3, 3, 0, 3, 11, 7, 1]}, "mean_frequency_cm-1": 486, "mean_frequency_by_element_cm-1": {"Ca": 208, "Cr": 221, "P": 644, "O": 519}, "debye_temperature_of_the_mean_frequency_K": 933, "widest_gap_cm-1": 175, "branch_groups": [{"branches": 38, "range_cm-1": [0, 434], "kinetic_energy_percent": {"O": 58, "Ca": 16, "Cr": 15, "P": 11}}, {"branches": 2, "range_cm-1": [484, 500], "kinetic_energy_percent": {"O": 84, "P": 14}}, {"branches": 10, "range_cm-1": [512, 623], "kinetic_energy_percent": {"O": 74, "P": 23}}, {"branches": 1, "range_cm-1": [729, 742], "kinetic_energy_percent": {"P": 51, "O": 48}}, {"branches": 1, "range_cm-1": [751, 759], "kinetic_energy_percent": {"O": 53, "P": 46}}, {"branches": 2, "range_cm-1": [934, 993], "kinetic_energy_percent": {"O": 81, "P": 19}}, {"branches": 12, "range_cm-1": [1018, 1220], "kinetic_energy_percent": {"O": 67, "P": 33}}], "zero_point_energy_meV_per_atom": 90.4, "vibrational_free_energy_meV_per_atom": {"50 K": 90, "100 K": 89, "200 K": 81, "298 K": 67, "600 K": -7, "1000 K": -157}, "vibrational_entropy_J_per_K_mol_atoms": {"50 K": 1.0, "100 K": 4.0, "200 K": 10.7, "298 K": 16.6, "600 K": 30.0, "1000 K": 41.6}, "isochoric_heat_capacity_J_per_K_mol_atoms": {"50 K": 2.4, "100 K": 6.8, "200 K": 12.8, "298 K": 16.4, "600 K": 21.6, "1000 K": 23.5}, "isochoric_specific_heat_at_298_K_J_per_g_K": 0.679, "mean_on_site_force_constant_N_per_m": {"Ca": 126, "Cr": 191, "P": 1024, "O": 360}, "rms_displacement_along_one_axis_at_298_K_Å": {"Ca": 0.097, "Cr": 0.083, "P": 0.073, "O": 0.097}, "rms_displacement_along_one_axis_at_0_K_Å": {"Ca": 0.051, "Cr": 0.044, "P": 0.041, "O": 0.059}, "rms_displacement_by_axis_at_298_K_Å": {"Ca": {"a": 0.106, "b": 0.079, "c": 0.101}, "Cr": {"a": 0.069, "b": 0.074, "c": 0.097}, "P": {"a": 0.07, "b": 0.067, "c": 0.078}, "O": {"a": 0.093, "b": 0.09, "c": 0.105}}}, "structure": {"cell": {"a": 6.398, "b": 6.45, "c": 7.052, "alpha": 67.43, "beta": 84.96, "gamma": 82.29}, "sites": [["Ca", "2i", 0.151, 0.226, 0.353], ["Cr", "2i", 0.333, 0.3988, 0.7388], ["P", "2i", 0.1611, 0.7359, 0.2377], ["P", "2i", 0.3638, 0.8656, 0.8227], ["O", "2i", 0.0136, 0.4004, 0.7714], ["O", "2i", 0.0908, 0.8848, 0.3562], ["O", "2i", 0.2211, 0.8999, 0.0118], ["O", "2i", 0.2524, 0.7138, 0.7544], ["O", "2i", 0.3516, 0.5625, 0.3227], ["O", "2i", 0.357, 0.109, 0.6641], ["O", "2i", 0.4169, 0.2329, 0.1031]], "relaxed_in": "r²SCAN+U (U = 1 eV on Cr)", "starting_structure": "a calculated one from the Materials Project"}, "ground_state": {"method": "r²SCAN+U", "program": "dft", "energy_above_hull_meV_per_atom": 26, "magnetic_order": "ferromagnetic", "kind_of_order_is_decided_in_this_method": false}, "notes_on_the_results": {"notes": ["The zone's boundary is listed only where a wave doubles the cell. The softest mode there has 41% of its kinetic energy on O, 24% on Ca, 19% on Cr and 16% on P. O moves furthest.", "The forces are those of its calculated ferromagnetic order at 0 K.", "The remaining notes are on the crystal's structure and ground state.", "Another structure of this formula, a measured one (COD 1534853) in space group P-1 too but with its atoms arranged differently, lies 10 meV per atom below the crystal.", "The magnetic order is undecided, since the lowest states are too close to rank with confidence."]}, "run_times": {"this_property": ["r²SCAN+U single point, 298 runs (spin-polarised): from 24 s (22 atoms, 96 k-points) to 1.8 min (44 atoms, 48 k-points) on 16 vCPUs, summing to 6.0 h.", "PBEsol+U single point, 4 runs (22 atoms, spin-polarised): from 14 s (3×3×3 k-mesh, light settings) to 22 s (36 k-points) on 4 vCPUs (AMD EPYC), summing to 76 s.", "PBEsol+U single point (22 atoms, 160 k-points, spin-polarised): 27 s on 16 vCPUs (AMD EPYC).", "PBEsol+U search for the lowest filling of the orbitals, 2 runs (22 atoms, 12 k-points, spin-polarised, light settings): 10 to 30 s each on 4 vCPUs (AMD EPYC).", "PBEsol+U relaxation (22 atoms, 36 k-points, spin-polarised, 6 steps): 15 s on 16 vCPUs (AMD EPYC).", "PBEsol+U single point with band energies, 2 runs (22 atoms, 160 k-points, spin-polarised): 39 s (bands at 52 k-points) and 45 s (bands at 155 k-points) on 16 vCPUs (AMD EPYC).", "PBEsol+U DFPT permittivity and Born charges with their ground state (22 atoms, 72 k-points, spin-polarised): 3.6 min on 16 vCPUs (AMD EPYC).", "phonopy, phonon spectrum and thermal properties from given force constants (22 atoms): 10 s on 4 vCPUs (AMD EPYC).", "phonopy, phonon density of states from given force constants (22 atoms): 5 s on 4 vCPUs (AMD EPYC).", "phonopy, phonon dispersion from given force constants (22 atoms): 1 s on 4 vCPUs (AMD EPYC).", "Together these used 97 vCPU-hours."]}}